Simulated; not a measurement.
{"formula": "CaCuAl", "space_group": "Pbcm", "property": "optical response and colour of a metal", "method": {"name": "r²SCAN", "program": "dft", "known_error": "In our tests on 21 metals, its reflectance near 633 nm missed the measured one by 4 percentage points in the median, but by 19 to 28 in copper, TiN and AuAl₂, and in an earlier test by 38 in VN."}, "notes": ["The spectrum is that of independent particles, without local fields or spin–orbit coupling. The free electrons' damping isn't calculated, but taken as 0.1 eV. The transitions between bands are smeared by 0.1 eV, and their lifetimes, which would smooth peaks and dips, are left out.", "A reflectance is a flat surface's at normal incidence, and the colour is that of its mirror reflection in daylight. They and ε are means over polarisations. The film is free-standing and has that mean ε, and the sunlight is AM1.5G. The sphere is far smaller than the wavelength, and a value for a range is a mean over photon energy.", "r²SCAN puts the filled d bands of Cu too high, so any transitions from them begin too low, in a true metal by some tenths of an eV.", "The lowest plasmon is taken as the first energy at which ε₁ rises through zero with an ε₂ under 2, or under 5 if that zero is sharp. The strongest peak of energy loss can lie far higher. Over 8 eV ε₁ often grazes zero, so the plasmon can be many eV wide, and another zero could have counted. Its energy hasn't been tested against measurement."], "caution": "The crystal's structure or ground state is in some doubt; see the notes after the results.", "values": {"unscreened_plasma_energy_of_free_electrons_eV": 3.62, "least_unscreened_plasma_energy_over_polarisations_eV": 2.79, "polarisation_of_plasmon_and_onset": "along c", "lowest_plasmon_eV": 12.44, "interband_onset_eV": null, "reflectance_percent": {"450 nm": 59, "550 nm": 62, "633 nm": 66, "650 nm": 67}, "permittivity_at_633_nm": {"ε1": -11, "ε2": 14}, "interband_ε2": {"0.5 eV": 113, "0.75 eV": 62, "1 eV": 37, "1.25 eV": 24, "1.5 eV": 23, "2 eV": 14, "3 eV": 6.5, "5 eV": 5.2}, "plasmonic_quality_−ε1/ε2_at_633_nm": 0.77, "colour_CIELAB": {"L*": 83, "a*": 1, "b*": 3, "C*": 3}, "sunlight_absorbed_by_an_opaque_piece_percent": 33, "daylight_through_a_10_nm_film_percent": 31, "width_of_hyperbolic_range_eV": 0.0, "absorption_of_a_small_sphere_in_water_um2_per_um3": {"400 to 700 nm": 24, "700 to 1350 nm": 5.1}, "mean_interband_ε2_from_800_to_2500_nm": 46}, "structure": {"cell": {"a": 5.675, "b": 7.847, "c": 5.375}, "sites": [["Ca", "4d", 0.1349, 0.1031, 0.25], ["Cu", "4d", 0.3867, 0.4695, 0.25], ["Al", "4c", 0.6238, 0.25, 0]], "relaxed_in": "r²SCAN", "starting_structure": "a calculated one, made by putting other elements into a structure from the Materials Project or the Crystallography Open Database and relaxing it with the learned potential PET-OMat"}, "ground_state": {"method": "r²SCAN", "program": "dft", "energy_above_hull_meV_per_atom": 25, "magnetic_order": "none"}, "notes_on_the_results": {"notes": ["The free electrons' plasma energy is 3.62 eV (2.8 along a, 3.7 along b and 4.2 along c). The plasmon is given for light polarised along c, where the crystal conducts best. With the transitions between bands, the lowest plasmon lies at 12.44 eV, where that polarisation's ε₁ rises through zero and ε₂, with the free electrons' part, is 0.49.", "For light polarised along c, the ε₂ of the transitions between bands is already over 1 at 0.3 eV, the lowest energy that is looked at, so no onset is given. A clear window, in which it stays under 1 just above the plasmon, is looked for only where the plasmon lies under 5 eV.", "At 633 nm, by axis, ε is −4.9 + 12i along a, −13 + 11i along b and −16 + 20i along c. Depending on the polarisation, it reflects 55% along a, 72% along b and 71% along c, a contrast of 17 points.", "The absorption of a small sphere of it in water has no strong, clear peak between 0.5 and 5 eV, but rises to 100 μm² per μm³ by 5 eV. The sphere's plasmon needs ε₁ near −3.5 and a small ε₂.", "The remaining notes are on the crystal's structure and ground state.", "Another structure of this formula, one built by analogy with a form of CaAuAl, in space group Pnma, lies 20 meV per atom below the crystal."]}, "run_times": {"this_property": ["r²SCAN single point with independent-particle optics (12 atoms, 240 k-points, 89 empty bands, k·p interpolation between the k-points): 24 min on 4 vCPUs (AMD EPYC 9R05)."]}}